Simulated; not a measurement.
{"formula": "La2Sn2O7", "space_group": "Fd-3m", "property": "pair of antisites", "of": {"defect": "La and Sn on each other's sites", "charge": 0}, "method": {"name": "r²SCAN supercell, relaxed in a fixed cell", "program": "dft", "known_error": "It wasn't checked against measurement; in seven tests a larger cell changed it by up to 0.34 eV, and may change it by more where the two atoms aren't neighbours or leave their sites."}, "notes": ["Two nearby atoms of unlike elements, from among La and Sn, were exchanged in a supercell of 88 atoms that repeats every 10.7 Å, and all atoms were relaxed in the fixed cell.", "Only the neutral defect was calculated, though in a crystal with a gap a charged one may cost less.", "The values leave out spin–orbit coupling.", "The remaining notes are on the crystal's structure and ground state.", "The gap in r²SCAN is typically 20 to 30% too narrow, by our tests."], "structure": {"origin_choice": 2, "cell": {"a": 10.728}, "sites": [["La", "16c", 0, 0, 0], ["Sn", "16d", 0.5, 0.5, 0.5], ["O", "8a", 0.125, 0.125, 0.125], ["O", "48f", 0.4201, 0.125, 0.125]], "relaxed_in": "r²SCAN", "starting_structure": "a calculated one from the Materials Project"}, "values": {"energy_to_exchange_two_nearby_atoms_eV": 3.29}, "ground_state": {"method": "r²SCAN", "program": "dft", "energy_above_hull_meV_per_atom": 0, "magnetic_order": "none"}, "notes_on_the_results": {"notes": ["The pair is La–Sn (3.79 Å), whose exchange takes 3.29 eV.", "The mean distance to the atoms that were nearest to each site goes from 2.32 to 2.00 Å with Sn on La's site and from 2.08 to 2.36 Å with La on Sn's site. The distances that shorten by 0.4 Å or more, to under 3.6 Å, are 3 O–Sn from 2.63 to 2.10 Å, 1 Sn–Sn from 3.79 to 3.30 Å, 1 La–O from 4.01 to 3.32 Å, 1 La–O from 4.01 to 3.57 Å, 1 O–O from 3.17 to 2.66 Å, 1 O–O from 3.82 to 3.14 Å and 2 more, which may include new bonds.", "The crystal's gap in r²SCAN is 3.52 eV, and the swap leaves no level deep in it, and no free electrons or holes. Its filled levels lie up to about 0.2 eV above the valence band.", "A learned potential (PET-OMat) gave DFT its first guess. It also pushed the atoms around this pair to look for other minima, and the lowest that it reached in that way led DFT to the form that counts. Also relaxed: the same pair from its first guess, 0.26 eV higher."]}, "run_times": {"this_property": ["The learned potential PET-OMat, relaxations of a supercell with an antisite pair (88 atoms, 1 defect position): 63 s on 16 vCPUs (AMD EPYC).", "r²SCAN relaxation in a fixed cell, 3 runs (88 atoms, 4 k-points): from 74 s (5 steps) to 2.4 min (8 steps) on 16 vCPUs (AMD EPYC), summing to 5.0 min.", "r²SCAN single point, 5 runs (88 atoms): from 42 s (4 k-points, spin-polarised) to 2.7 min (3×3×3 k-mesh) on 16 vCPUs, summing to 9.4 min.", "r²SCAN single point, 2 runs (22 atoms): 6 s (16 k-points) and 14 s (108 k-points) on 4 vCPUs (AMD EPYC).", "Together these used 4.2 vCPU-hours.", "Its runs, timed or not, include those on the perfect crystal."]}}